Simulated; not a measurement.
{"series": "Sb in the voids of amorphous equal alloys of Ta", "what_changes": "the other metal", "about": "These values are gathered from the members' own records, and the series may have further members that aren't given here. A pair of members is compared in the methods that have both. The methods disagree on it if two put it in opposite orders, each by more than any stated margin, and it's otherwise too close to tell if one is within that margin. Signs are counted likewise. A percentage is null where the mean size is within the margin. Agreement between methods doesn't show that they're right.", "quantities": [{"quantity": "the mean solution energy of an extra atom that was put into a void, against its element, in eV", "methods_and_checks": ["Plane-wave PAW DFT, on paths that a learned potential proposed, in cells of 100 to 120 atoms that learned potentials quenched. The other methods are single points on them, and PBEsol's and RPBE's are scaled to their own volumes. This missed its check. In 16 scored cases in glasses of metals alone, the main method's mean barrier was on average 48% from the measured activation energy of diffusion (Hahn et al., 1987; Dörner and Mehrer, 1991; Sharma et al., 1994; Faupel et al., 2003; Rigoni et al., 2024), and too low in all, where our mark was 20%. So these single hops' barriers and rates shouldn't be taken for those of long-range diffusion. Changes between guests in one glass were off by a mean of 0.18 eV, or 65% of their measured size, and 8 of the 8 over 0.3 eV had the right sign. Ag's mean barrier in CuZr was 32% over a doubtful measurement that we had set aside beforehand. No solution energy was checked. Sites differ, so in nitrides and carbides a case's mean solution energy has a standard error of about 0.24 eV (34% of its typical size), and its mean barrier one of 0.23 eV (18%). In other hosts those are 0.16 eV (26%) and 0.18 eV (16%)."], "members": [{"member": "amorphous Co₅₀Ta₅₀"}, {"member": "amorphous Ni₅₀Ta₅₀", "note": "In 6 of 6 places it took a host atom's site. Its record has doubts on 1 of 6 places.", "r²SCAN": 0.54, "PBEsol": 0.37, "RPBE": 0.55}, {"member": "amorphous Cu₅₀Ta₅₀", "note": "In 5 of 6 places it took a host atom's site.", "PBEsol": 0.59, "RPBE": 0.7}, {"member": "amorphous Ru₅₀Ta₅₀", "note": "In 4 of 6 places it took a host atom's site.", "r²SCAN": 0.47, "PBEsol": 0.38, "RPBE": 0.54}]}, {"quantity": "the mean barrier of the lowest single hop that was found from where it came to rest, in eV", "methods_and_checks": ["Plane-wave PAW DFT, on paths that a learned potential proposed, in cells of 100 to 120 atoms that learned potentials quenched. The other methods are single points on them, and PBEsol's and RPBE's are scaled to their own volumes. This missed its check. In 16 scored cases in glasses of metals alone, the main method's mean barrier was on average 48% from the measured activation energy of diffusion (Hahn et al., 1987; Dörner and Mehrer, 1991; Sharma et al., 1994; Faupel et al., 2003; Rigoni et al., 2024), and too low in all, where our mark was 20%. So these single hops' barriers and rates shouldn't be taken for those of long-range diffusion. Changes between guests in one glass were off by a mean of 0.18 eV, or 65% of their measured size, and 8 of the 8 over 0.3 eV had the right sign. Ag's mean barrier in CuZr was 32% over a doubtful measurement that we had set aside beforehand. No solution energy was checked. Sites differ, so in nitrides and carbides a case's mean solution energy has a standard error of about 0.24 eV (34% of its typical size), and its mean barrier one of 0.23 eV (18%). In other hosts those are 0.16 eV (26%) and 0.18 eV (16%)."], "members": [{"member": "amorphous Co₅₀Ta₅₀"}, {"member": "amorphous Ni₅₀Ta₅₀", "note": "In 6 of 6 places it took a host atom's site. Its record has doubts on 1 of 6 places.", "r²SCAN": 1.96, "PBEsol": 2.0, "RPBE": 1.82}, {"member": "amorphous Cu₅₀Ta₅₀", "note": "In 5 of 6 places it took a host atom's site.", "RPBE": 1.02}, {"member": "amorphous Ru₅₀Ta₅₀", "note": "In 4 of 6 places it took a host atom's site.", "r²SCAN": 1.67, "PBEsol": 1.58, "RPBE": 1.5}]}, {"quantity": "the mean energy at that hop's top, against the guest's element, in eV", "methods_and_checks": ["Plane-wave PAW DFT, on paths that a learned potential proposed, in cells of 100 to 120 atoms that learned potentials quenched. The other methods are single points on them, and PBEsol's and RPBE's are scaled to their own volumes. This missed its check. In 16 scored cases in glasses of metals alone, the main method's mean barrier was on average 48% from the measured activation energy of diffusion (Hahn et al., 1987; Dörner and Mehrer, 1991; Sharma et al., 1994; Faupel et al., 2003; Rigoni et al., 2024), and too low in all, where our mark was 20%. So these single hops' barriers and rates shouldn't be taken for those of long-range diffusion. Changes between guests in one glass were off by a mean of 0.18 eV, or 65% of their measured size, and 8 of the 8 over 0.3 eV had the right sign. Ag's mean barrier in CuZr was 32% over a doubtful measurement that we had set aside beforehand. No solution energy was checked. Sites differ, so in nitrides and carbides a case's mean solution energy has a standard error of about 0.24 eV (34% of its typical size), and its mean barrier one of 0.23 eV (18%). In other hosts those are 0.16 eV (26%) and 0.18 eV (16%)."], "members": [{"member": "amorphous Co₅₀Ta₅₀"}, {"member": "amorphous Ni₅₀Ta₅₀", "note": "In 6 of 6 places it took a host atom's site. Its record has doubts on 1 of 6 places.", "r²SCAN": 2.5, "PBEsol": 2.37, "RPBE": 2.37}, {"member": "amorphous Cu₅₀Ta₅₀", "note": "In 5 of 6 places it took a host atom's site.", "r²SCAN": 1.76, "PBEsol": 1.71, "RPBE": 1.72}, {"member": "amorphous Ru₅₀Ta₅₀", "note": "In 4 of 6 places it took a host atom's site.", "r²SCAN": 2.14, "PBEsol": 1.96, "RPBE": 2.04}]}]}